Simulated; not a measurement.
{"capacitor": "A film of polar (Pca2₁) Hf₀.₅Zr₀.₅O₂ (111), 6 cation planes thick, at the polar bulk's lattice, between Au(111) electrodes", "model": "It's a periodic stack at 0 K, which starts as one domain with abrupt, coherent interfaces, though the search may move their outermost anions. One slab of the electrode joins the film's top to the next image's bottom, which shorts the capacitor. The cell's area is 45.3 Å², each plane has 4 of the film's cations, and the electrodes are strained onto it. The alloy is one ordered arrangement, with the same composition in every layer, so its gap can differ from a random alloy's. Unless a change is named, the film starts stoichiometric, with each face ending in a whole plane of O, one for each outermost cation. Its polar axis is at about 55° to its normal. Polarisation is counted from the cubic fluorite's, with every O kept between its two planes of cations.", "method": "Plane-wave PAW DFT in VASP 6.6.1 at 520 eV, with 4 irreducible k-points, Gaussian smearing of 0.15 eV and no spin. For each face the learned potential PET-MAD proposed structures, from a basin-hopping search of the registry and the outermost atoms' places, at one orientation of the electrode. Where it found several low ones, they were ranked by three DFT steps each, in a film of 4 cation planes whose middle was held as in the bulk. The whole stack's atoms and its third cell vector were then relaxed in r²SCAN+rVV10, with PET-MAD proposing the steps. Every other method is a single point on that structure. A barrier is the distance from the Fermi level to the film's band edge, extrapolated to its outermost cations along the straight line of the electrostatic potential at its middle's atoms, whose slope is the field. In a polar (001) fluorite that line is fitted with a tail from each face, which falls to 31% a plane, so its field is the one that the middle would have without the faces' distortions. r²SCAN+rVV10's edges are those of a crystal that repeats the film's middle, on a Γ-centred mesh and without spin–orbit coupling. Each other method's edges are those, moved by its difference from r²SCAN+rVV10 in the bulk. r²SCAN+rVV10, PBEsol, LDA and RPBE, whose gaps are too small, are each self-consistent in the whole stack, as is TASK, whose gap is wider. The values with HSE06's edges keep r²SCAN+rVV10's potential and Fermi level in the stack. The polarisation is the Berry phase of the crystal that repeats the middle, and the displacement field adds the electrons' response to the film's field, by PBEsol's optical permittivity. A layer's offset is null where it lacks a fifth or more of the bulk's anions. A contact is a pair within 1.2 times the sum of its covalent radii, and isn't a bond where anions lie between two metals.", "known_errors": "These ideal interfaces miss our marks against measured ones, which are rough, oxidised and full of defects. Our 52 barriers with HSE06's edges are a mean of 0.6 eV (28%) off, counting three that we couldn't calculate as wholly wrong, and their changes between electrodes 0.47 eV (94%), with 71% of signs right. In GaN the Fermi level always came out too near the valence band, by up to 1.2 eV. In our own tests, HSE06 in the whole stack differed from its edges alone by a mean of 0.15 eV, and by up to 0.7 (25%). An electrode twice as thick moved two stacks' barriers by up to 0.07 eV (3%), and Quantum ESPRESSO matched VASP's PBEsol barriers to a mean of 0.01 eV (under 1%). The barriers' changes on switching also miss our mark. Eight are a mean of 0.7 eV (130%) from measured ones, which is worse than guessing no change. SrRuO₃'s screening length on BaTiO₃ is 2.1 and 3.4 times two measured ones. An electrode twice as thick moved two stacks' changes by 0.05 eV (14 and 10%). Faces of nearly the same energy can have very different barriers, and the search can miss a lower one. Between HfO₂, Hf₀.₅Zr₀.₅O₂ and ZrO₂ on one electrode, beyond the usual shift between those films, 30% of the barriers differed by over 0.25 eV (14% of their mean), and the worst by 2.5 eV, which can reverse the change on switching. So such a difference may come from the face that was found, and not from the film or electrode.", "numerical_checks": "The relaxation took 18 DFT points, and left a largest force of 0.029 eV/Å. A single point with spin ended with no moment over 0.05 µB. A finer k-mesh moves PBEsol's barriers by up to 0.026 eV (0.6% of its gap), and the voltage across the film from -0.331 to -0.333 V (by 1%).", "doubts": ["The electrode is strained by up to 7.2%.", "Some of these results are doubtful; see the notes after them."], "the_film's_bulk": {"lattice": "stress-free", "atoms_in_its_cell": 12, "that_cell's_r²SCAN+rVV10_edges_A": [5.245, 5.035, 5.057], "angles_deg": [90.0, 90.0, 90.0], "gaps_eV": {"r²SCAN+rVV10": 4.59, "PBEsol": 4.03, "LDA": 3.97, "RPBE": 4.14, "TASK": 5.33, "HSE06": 5.75}, "the_polar_phase's_r²SCAN+rVV10_polarisation_across_the_film_uC_per_cm2": 31.9, "its_PBEsol_optical_permittivity": 5.31}, "the_electrodes": {"crystal": "fcc Au", "face": "Au(111)", "r²SCAN+rVV10_bulk_a_b_c_A": [4.112, 4.112, 4.112], "principal_strains_to_fit_the_film_percent": [-4.8, -7.2], "atomic_planes": 5, "atoms_in_its_first_plane": {"Au": 7}}, "on_switching": {"about": "The downward state is the upward one inverted. Each polarity has its own lowest interfaces, so these include any change in their bonding or registry, which a real electrode may not follow. The effective screening length is ε₀ times the barrier's change over the displacement field's, and is negative where that bonding outweighs the imperfect screening.", "either_electrode": {"electron_barrier_with_the_polarisation_pointing_away_less_towards_it_eV": {"r²SCAN+rVV10": 0.36, "PBEsol": 0.33, "LDA": 0.33, "RPBE": 0.34, "TASK": 0.44, "the_methods_agree_in_sign": "yes", "PBEsol_on_a_finer_k-mesh": 0.33}, "r²SCAN+rVV10_effective_screening_length_A": 0.06}}, "polarised_upwards": {"outcome": "It stays polar, with 88% of the bulk's polarisation across its middle.", "between_the_outermost_cation_planes_A": 14.73, "barriers_at_the_bottom_and_top_eV": {"HSE06's edges on r²SCAN+rVV10's line-up": {"for_electrons": [2.94, 2.58], "for_holes": [2.81, 3.17]}, "r²SCAN+rVV10": {"for_electrons": [2.52, 2.16], "for_holes": [2.08, 2.44]}, "PBEsol": {"for_electrons": [2.25, 1.91], "for_holes": [1.78, 2.12]}, "LDA": {"for_electrons": [2.19, 1.85], "for_holes": [1.79, 2.13]}, "RPBE": {"for_electrons": [2.29, 1.95], "for_holes": [1.86, 2.2]}, "TASK": {"for_electrons": [3.0, 2.56], "for_holes": [2.33, 2.77]}, "PBEsol_on_a_finer_k-mesh": {"for_electrons": [2.22, 1.89], "for_holes": [1.81, 2.14]}}, "upward_field_in_the_film_MV_per_cm": {"r²SCAN+rVV10": -2.5, "PBEsol": -2.2, "LDA": -2.3, "RPBE": -2.3, "TASK": -3.0}, "r²SCAN+rVV10_in_the_middle": {"upward_polarisation_of_its_structure_at_no_field_uC_per_cm2": 28.0, "upward_displacement_field_uC_per_cm2": 26.8, "strain_across_the_film_percent": -0.1}, "r²SCAN+rVV10_cation_planes_from_the_bottom": {"height_A": [0.0, 2.94, 5.89, 8.84, 11.79, 14.73], "cations'_offset_above_their_layer's_anions_A": [0.14, 0.15, 0.15, 0.15, 0.15, 0.17], "that_offset_in_the_bulk_A": [0.17, 0.17, 0.17, 0.17, 0.17, 0.17], "states_at_the_Fermi_level_per_eV_and_cation": [0.013, 0.00074, 4.4e-05, 8e-05, 0.0013, 0.025], "cations'_mean_Bader_charge_e": [2.64, 2.68, 2.68, 2.68, 2.68, 2.62]}, "r²SCAN+rVV10_interfaces": {"bottom": {"outermost_cations_to_the_electrode's_first_plane_A": 3.46, "that_plane's_buckling_A": 1.64, "outermost_non-metals'_heights_beyond_those_cations_A": {"O": [0.65, 0.71, 0.9, 1.15]}, "contacts_from_the_film_to_the_electrode": [{"pair": "O–Au", "per_nm2": 4.4, "shortest_and_mean_A": [2.2, 2.24]}, {"pair": "Zr–Au", "per_nm2": 6.6, "shortest_and_mean_A": [3.1, 3.27]}, {"pair": "Hf–Au", "per_nm2": 2.2, "shortest_and_mean_A": [3.44, 3.44]}], "Bader_charge_of_the_electrode's_nearer_half_e_per_nm2": 0.65, "outermost_non-metals'_mean_Bader_charges_e": {"O": -1.26}, "search": "PET-MAD relaxed 192 structures, and DFT tried 4. In J/m² over the chosen one they had 0.14, 0.46, 0.00, 0.50 in r²SCAN+rVV10, roughly, and -0.05, -0.01, 0.00, 0.00 on PET-MAD."}, "top": {"outermost_cations_to_the_electrode's_first_plane_A": 3.24, "that_plane's_buckling_A": 1.32, "outermost_non-metals'_heights_beyond_those_cations_A": {"O": [0.02, 0.55, 0.82, 0.87]}, "contacts_from_the_film_to_the_electrode": [{"pair": "Hf–Au", "per_nm2": 6.6, "shortest_and_mean_A": [3.12, 3.34]}, {"pair": "Zr–Au", "per_nm2": 8.8, "shortest_and_mean_A": [3.16, 3.26]}], "Bader_charge_of_the_electrode's_nearer_half_e_per_nm2": -1.18, "outermost_non-metals'_mean_Bader_charges_e": {"O": -1.3}, "search": "PET-MAD relaxed 192 structures, and DFT tried 3. In J/m² over the chosen one they had 0.12, 0.07, 0.00 in r²SCAN+rVV10, roughly, and -0.04, -0.02, 0.00 on PET-MAD."}}, "r²SCAN+rVV10_structure": {"formula": "O48Hf12Zr12Au35", "cell_A": [[-3.486, 6.227, 0.0], [-7.27, 0.0, 0.0], [-3.401, -1.709, 32.213]], "only_these_atoms_are_printed": "those from 0.7 Å inside the outermost cations' planes to 3.7 Å outside", "atoms_x_y_z_A": "Au -6.17 0.67 -3.42; Au -7.61 5.03 -3.11; Au -5.46 3.33 -3.00; Au -3.39 1.50 -2.62; O -8.73 4.70 -1.15; O -2.04 1.72 -0.90; O -4.24 4.42 -0.71; O -6.48 1.34 -0.65; Hf -0.93 0.17 -0.13; O -6.39 5.47 -0.12; Zr -4.76 0.14 0.00; Zr -6.03 3.38 0.05; Hf -2.54 3.45 0.08; O -4.33 2.18 0.54; O -5.94 5.65 14.07; Hf -7.55 4.39 14.54; Zr -4.14 4.51 14.71; O -2.23 3.67 14.75; Zr -2.01 1.46 14.78; Hf -5.70 1.56 14.90; O -0.26 0.30 15.28; O -5.86 3.61 15.56; O -3.81 1.53 15.60; Au -7.71 5.24 17.54; Au -5.18 6.17 17.56; Au -3.09 4.32 17.68; Au -8.28 2.57 17.68; Au -6.16 0.85 17.96"}}, "notes_on_the_results": {"doubts": ["In this stack, the bottom electrode's planes 1, 2 and 3, counted from the film, rearranged, with atoms up to 0.7 Å (rms) from its crystal's sites.", "In this stack, the top electrode's planes 1, 2 and 3, counted from the film, rearranged, with atoms up to 0.7 Å (rms) from its crystal's sites."]}, "run_times": ["r²SCAN+rVV10 relaxation of the film's bulk crystal in VASP (12 atoms): 830 s on 32 vCPUs (AMD EPYC).", "r²SCAN+rVV10, PBEsol, LDA, RPBE, TASK band edges of the film's bulk crystal in VASP (12 atoms): 117 s on 32 vCPUs (AMD EPYC).", "HSE06 band edges of the film's bulk crystal in VASP (12 atoms): 3,415 s on 32 vCPUs (AMD EPYC).", "r²SCAN+rVV10 Berry phases and PBEsol optical permittivity of the film's bulk crystal in VASP (12 atoms): 938 s on 32 vCPUs (AMD EPYC).", "r²SCAN+rVV10 relaxation of an electrode's bulk crystal in VASP (4 atoms): 206 s on 16 vCPUs (AMD EPYC).", "search for an interface's structure with the learned potential PET-MAD, 2 runs (71 atoms): 369 to 504 s each on 32 vCPUs (AMD EPYC).", "first relaxation of a capacitor with the learned potential PET-MAD, 7 runs (83 to 107 atoms): 13 to 43 s each on 8 vCPUs (AMD EPYC, Intel Xeon).", "r²SCAN+rVV10 relaxation of a capacitor in VASP, with steps from PET-MAD, 9 runs (83 to 107 atoms): 1,646 to 5,696 s each on 32 vCPUs (AMD EPYC, Intel Xeon).", "r²SCAN+rVV10 single point of a capacitor in VASP, with Bader charges by critic2 (107 atoms): 1,178 s on 32 vCPUs (Intel Xeon).", "PBEsol, LDA, RPBE single points of a capacitor in VASP (107 atoms): 860 s on 32 vCPUs (AMD EPYC).", "PBEsol single point of a capacitor in VASP (107 atoms): 1,321 s on 32 vCPUs (AMD EPYC).", "r²SCAN+rVV10 single point of a capacitor with spin in VASP (107 atoms): 2,628 s on 32 vCPUs (AMD EPYC).", "TASK single point of a capacitor in VASP (107 atoms): 1,201 s on 32 vCPUs (AMD EPYC).", "r²SCAN+rVV10 band edges and Berry phase of a crystal that repeats the film's middle in VASP (12 atoms): 81 s on 32 vCPUs (AMD EPYC)."]}